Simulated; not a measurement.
{"step": "H2* + Cl* → HCl* + H*", "face": "η₂-CuAl(001)", "about": "Part of a network of reactions for the thermal atomic layer deposition of CuAl on itself. The slab was cut from the crystal at rev-vdW-DF2's lattice (a = 12.064, b = 4.085, c = 6.914 Å), and is 11.3 Å thick, with its lowest 70% of atoms held and Al and Cu outermost. That cell is monoclinic, with β = 124.9°. In rev-vdW-DF2 it had the lowest surface energy of 43 endings of 6 low-index faces that aren't polar, each in its smallest cell, at chemical potentials midway between those of the film's equilibria with its two neighbouring solids. In rev-vdW-DF2's tests of this slab with Cl, CO and an adatom, a finer k-mesh than the energies' moved an energy of adsorption by up to 0.02 eV (1.6%), a wider cell (where the site was the same) by 0.01 eV (1.1%), and more held layers by 0.05 eV (3.6%), where the percentages are of those energies' mean size. The film is taken to be this form of the crystal, though it may grow in another, or be amorphous.", "method": "Plane-wave PAW DFT in our DFT code. rev-vdW-DF2 made the structures and vibrations, from starts that learned potentials proposed, and r²SCAN+rVV10, optB88-vdW and RPBE are single points on those structures. optB88-vdW is close kin to rev-vdW-DF2, so their agreement shows little, and RPBE has no dispersion, so it binds large fragments too weakly. A star marks what is adsorbed. Each fragment is alone in its cell on a clean face, where a film that grows is crowded and rough. Energies are electronic, with no zero-point energy unless they say so. The slab is Al60Cu55, with its lowest 80 atoms held, in a cell of 1.23 nm² by 27.5 Å, with a dipole correction. Its k-mesh is 2×2 shifted for structures and 3×3 shifted for energies, which are extrapolated from a Gaussian smearing of 0.2 eV. Each energy had a search for lower electronic states. rev-vdW-DF2's also tested for a magnet, and the other methods have spin only where it found one. Wavenumbers are with the slab held still, so by the reduced mass the stretch of a bond to one of its atoms is too low, by up to about half where that atom is much the lighter. Reactants and products are each at their lowest found, and apart, from runs that aren't among those timed here. For a metal complex that any cycle doses, a whole silane, H2, O2, O3 and N2O, that is only among the forms in which it lands from the gas. Atoms count as bonded within 1.22 times the sum of their covalent radii plus 0.1 Å, and hollows of different stacking aren't told apart.", "search": "The learned potential PET-MAD began 18 scans and 40 guesses with the bonds half made, and refined the lowest, which it also tried at 24 other places. Another learned potential climbed from 32 copies of the lowest tops. DFT tried 3 of the lowest paths, and a lower one may exist. Moves between sites and conformers are taken to be faster than the step. One calculator jumped between all these structures, which is the likely cause of any warning on its trajectory's energy.", "known_errors": ["Against 15 barriers of small molecules on Ru, Rh, Ir and NiAl, derived from measurements (three are those of functionals that match molecular beams, one of them RPBE), the mean absolute error was 0.41 eV (46% of the mean size) in rev-vdW-DF2, 0.50 (55%) in r²SCAN+rVV10, 0.35 (39%) in optB88-vdW and 0.16 (18%) in RPBE. On average rev-vdW-DF2 put the 7 from the gas 0.56 eV (77%) too low, the 5 splittings on the surface 0.29 eV (31%) too low and the 3 recombinations 0.28 eV (22%) too high. In rev-vdW-DF2, 29 differences between them of over 0.2 eV (0.87 on average) were 58% off, and 86% had the right sign. So rev-vdW-DF2 missed our pass mark (0.2 eV and 25%, with differences under 50% off and 85% right in sign). RPBE met it. Trends between faces are barely tested. No measured case had a halogen, a precursor or a large ligand, or was on Mo or a silicide.", "A random 162 steps were searched again on PET-MAD alone, about three times as hard and from another seed. In rev-vdW-DF2 its top was over 0.1 eV lower (about 14% of a typical barrier) in 24, and that much higher in 11. Only 10 of the lower ones were converged saddles that lead to the products, and those were at most 0.5 eV lower.", "As a test of the program alone, VASP made r²SCAN+rVV10 single points on the same structures for 1099 steps of smaller fragments without spin. Its barriers differed from our DFT code's by a mean 0.004 eV (0.6% of their mean size), and by at most 0.03."], "outcome": "The top is a saddle that was converged on DFT's forces, with a negative curvature along its mode. DFT relaxations from its two sides gave the structures before and after it. Those could stop at 0.05 eV/Å, so either may be a shelf and no true minimum.", "top_above_the_reactants_eV": {"r²SCAN+rVV10": 1.82, "optB88-vdW": 1.88, "RPBE": 1.81}, "reaction_energy_eV": {"rev-vdW-DF2": 1.3, "r²SCAN+rVV10": 1.35, "optB88-vdW": 1.35, "RPBE": 1.4, "range": "0.10 eV, 7% of their mean size (0.05 eV without RPBE)", "signs": "agree"}, "rates": {"about": "By transition-state theory, at kT/h over the highest in free energy of the top and the two sides, with no tunnelling, diffusion or count of equivalent paths. Where two fragments meet, a constant is per site, and is to be multiplied by both coverages. The adsorbate's atoms vibrate harmonically on a rigid slab, with imaginary modes and those under 50 cm⁻¹ raised to that, which understates the entropy of what is loosely bound.", "°C": [200, 300, 400], "forward": {"rev-vdW-DF2_zero_point_change_to_the_top_eV": 0.02, "rev-vdW-DF2_prefactor_over_the_top_at_300_°C_per_s": "3.2e+11", "log10_rate_constant_per_s": {"rev-vdW-DF2": [-7.7, -4.5, -2.2], "r²SCAN+rVV10": [-8.0, -4.7, -2.4], "optB88-vdW": [-8.7, -5.3, -2.9], "RPBE": [-7.9, -4.6, -2.3], "range": [1.0, 0.8, 0.7], "range_without_RPBE": [1.0, 0.8, 0.7]}}, "backward": {"rev-vdW-DF2_zero_point_change_to_the_top_eV": 0.01, "rev-vdW-DF2_prefactor_over_the_top_at_300_°C_per_s": "1.5e+13", "log10_rate_constant_per_s": {"rev-vdW-DF2": [7.8, 8.7, 9.4], "r²SCAN+rVV10": [8.0, 9.0, 9.6], "optB88-vdW": [7.3, 8.4, 9.1], "RPBE": [8.7, 9.5, 10.0], "range": [1.4, 1.1, 0.9], "range_without_RPBE": [0.7, 0.6, 0.5]}}}, "in_rev-vdW-DF2": {"apart": {"H2*": "no bond to the slab", "Cl*": "Cl to 1 Al", "HCl*": "Cl to 1 Al", "H*": "H to 1 Al"}, "along_the_path": {"before": {"eV_against_the_top_on_the_structures_mesh": -1.78, "parting_H1–H2_Å": 0.75, "forming_H1–Cl3_Å": 3.31, "bonded": "Cl to 1 Al"}, "top": {"eV_against_the_top_on_the_structures_mesh": 0.0, "parting_H1–H2_Å": 3.1, "forming_H1–Cl3_Å": 1.3, "bonded": "H to 1 Al and 1 Cu"}, "after": {"eV_against_the_top_on_the_structures_mesh": -0.15, "parting_H1–H2_Å": 4.44, "forming_H1–Cl3_Å": 1.37, "bonded": "H to 1 Al and 1 Cu; Cl to 1 Al"}}, "at_the_top": {"bonds_to_the_slab_Å": {"H2–Cu(s)": [1.67], "H2–Al(s)": [1.83]}, "own_bonds_Å": {"H1–Cl3": 1.3}, "bader_charge_e": -0.58, "bader_charges_e": {"H1": 0.29, "H2": -0.56, "Cl3": -0.32}, "work_function_eV": {"clean": 4.09, "with_it": 3.97}, "d_band_centre_of_the_bonded_atoms_when_clean_eV": -3.45, "largest_move_of_a_slab_atom_Å": 0.18, "wavenumbers_cm-1": "128i 24 41 49 240 507 771 1214 2777", "structure_Å": "H1 0.00 0.00 2.97; H2 0.60 -2.53 1.28; Cl3 1.00 0.82 2.88; Al(s) -0.67 -2.39 -0.02; Cu(s) 1.75 -2.23 0.11"}}, "run_times": ["a search for a fragment's poses with the learned potential PET-MAD (117 atoms): 238 s on 16 vCPUs (AMD EPYC).", "a search for a step's saddles with the learned potential PET-MAD (118 atoms): 2,315 s on 16 vCPUs (Intel Xeon).", "rev-vdW-DF2 search for a saddle and its ends in our DFT code, with the learned potential PET-MAD choosing the steps, 2 runs (118 atoms): 401 to 2,799 s each on 16 vCPUs (Intel Xeon).", "rev-vdW-DF2 relaxation of a slab in our DFT code (115 atoms): 109 s on 16 vCPUs (Intel Xeon).", "rev-vdW-DF2 single point on a slab in our DFT code, with a search for lower electronic states, 3 runs (115 to 118 atoms): 61 to 696 s each on 16 vCPUs (Intel Xeon).", "r²SCAN+rVV10 single point on a slab in our DFT code, with a search for lower electronic states, 2 runs (115 to 118 atoms): 171 to 193 s each on 16 vCPUs (AMD EPYC).", "optB88-vdW single point on a slab in our DFT code, with a search for lower electronic states, 2 runs (115 to 118 atoms): 58 to 266 s each on 16 vCPUs (AMD EPYC, Intel Xeon).", "RPBE single point on a slab in our DFT code, with a search for lower electronic states, 2 runs (115 to 118 atoms): 43 to 52 s each on 16 vCPUs (AMD EPYC).", "searches for saddles and their ends with a learned potential, and not DFT (118 atoms): 35 s on one shared H100.", "rev-vdW-DF2 force constants of an adsorbate by finite differences in our DFT code (118 atoms): 691 s on 16 vCPUs (Intel Xeon)."]}